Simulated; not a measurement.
{"formula": "Cu3(OH)2F4", "space_group": "P2_1/c", "property": "magnetic ordering temperature, exchange couplings and magnons", "method": {"name": "r²SCAN+U (U = 3 eV on Cu) fit to collinear orders' energies, with a classical Monte Carlo", "program": "The DFT code and UppASD 6.0.2", "known_error": "Our tests had too few crystals with such spins to give its error."}, "notes": ["These values belong to the calculated collinear order, which may well not be the real one, and another order would have others.", "The couplings are from the energies of collinear orders, with the relaxed crystal held. 24 runs were made, in cells of up to 44 atoms. The k-meshes have 24 to 48 points.", "Without a U, this fit gave KCuF₃ five times its measured temperature, so with spins on Cu its temperatures may be far too high.", "The model leaves out anisotropy, which can hold a collinear order against a small gain.", "The Curie–Weiss temperature is much rougher than an ordering temperature, and can have the wrong sign where couplings compete.", "A coupling's neighbours are the number of such pairs that an atom of its first site has, on average.", "With the same couplings, quantum spins S would have mean-field and Curie–Weiss temperatures (S + 1)/S times as large as these classical ones.", "With a U the couplings and magnons may still be too strong. Classical spins order too low, which can hide that in the temperature.", "An element's sites are numbered as they come in the structure.", "The remaining notes are on the crystal's structure and ground state.", "In our tests on five chlorides and bromides, the gap in r²SCAN with a U was up to 1.5 eV too narrow. We have tested no fluoride, whose gap may be several eV too narrow.", "r²SCAN+U can choose the wrong magnetic order, or give one to a crystal that really has none."], "caution": "Some of these results are doubtful; see the notes after them.", "structure": {"cell": {"a": 5.489, "b": 4.775, "c": 9.849, "beta": 121.38}, "sites": [["Cu", "2a", 0, 0, 0], ["Cu", "4e", 0.335, 0.0423, 0.8245], ["O", "4e", 0.3327, 0.1736, 0.0143], ["H", "4e", 0.3335, 0.1291, 0.5427], ["F", "4e", 0.0378, 0.208, 0.1801], ["F", "4e", 0.3254, 0.6472, 0.1505]], "relaxed_in": "r²SCAN+U (U = 3 eV on Cu)", "starting_structure": "a measured one from the Crystallography Open Database"}, "values": {"neel_temperature_K": null, "mean_field_temperature_K": null, "curie_weiss_temperature_K": -16, "model_keeps_the_order": false, "magnon_bandwidth_meV": null, "mean_spins_with_what_they_induce_μB": {"Cu1": 1.0, "Cu2": 1.0}, "chief_couplings": [{"pair": "Cu2–Cu2", "distance_Å": 2.98, "neighbours": 1, "spins": "parallel", "J_meV": 0.42}, {"pair": "Cu2–Cu2", "distance_Å": 3.73, "neighbours": 2, "spins": "opposed", "J_meV": 0.49}, {"pair": "Cu2–Cu2", "distance_Å": 3.97, "neighbours": 2, "spins": "opposed", "J_meV": 0.7}, {"pair": "Cu2–Cu2", "distance_Å": 5.48, "neighbours": 1, "spins": "parallel", "J_meV": -0.36}, {"pair": "Cu1–Cu2", "distance_Å": 3.12, "neighbours": 2, "spins": "parallel", "J_meV": 1.14}, {"pair": "Cu1–Cu2", "distance_Å": 3.12, "neighbours": 2, "spins": "parallel", "J_meV": 0.53}, {"pair": "Cu1–Cu2", "distance_Å": 3.5, "neighbours": 2, "spins": "opposed", "J_meV": -6.38}, {"pair": "Cu1–Cu2", "distance_Å": 3.77, "neighbours": 2, "spins": "opposed", "J_meV": 0.3}]}, "ground_state": {"method": "r²SCAN+U", "program": "dft", "energy_above_hull_meV_per_atom": 0, "magnetic_order": "antiferromagnetic", "kind_of_order_is_decided_in_this_method": false}, "notes_on_the_results": {"notes": ["They are fitted to E = −Σ J e·e over pairs of unit vectors, so a positive J favours parallel spins. There are 16 couplings, out to 5.5 Å, which take in those of longer bonds. Of the couplings, 8 are too small to tell from none, and taken as none. The fit misses the energies by 0.20 meV per spin, where those energies span 11 meV per spin. With only 7 of the couplings it misses by 0.28, so the others may be standing in for something else, and the results are rough.", "All of one atom's couplings add up to: Cu1 +15.5, Cu2 +5.45 meV. In such a sum each counts as positive where it favours this order. In the model, parallel spins lie 6.5 meV per spin above this order, with the structure held.", "Cooled in UppASD, the model ends in a spiral or canted state, 0.45 meV per spin below this order. That gain is 9.3% of the cooled state's energy. In that state the Cu1–Cu2 pairs at 3.12 Å that are parallel in this order have a mean cosine of +0.24, and the Cu2–Cu2 pairs at 3.97 Å that are opposed in this order have a mean cosine of 0.00.", "In a classical Monte Carlo (UppASD) the cooled state orders at 5.8 K, against 39 K in mean field. Since that state isn't the collinear order that was calculated, neither of its temperatures is given as a value.", "The remaining notes are on the crystal's structure and ground state.", "The magnetic order is undecided, since the lowest states are too close to rank with confidence.", "The gap depends on the order: in r²SCAN+U and on the same k-points, another state, with a net moment of 1.0 μB per formula unit, has a gap that is 0.09 eV wider."]}, "run_times": {"this_property": ["r²SCAN+U single point, 21 runs (spin-polarised): from 11 s (22 atoms, 48 k-points) to 57 s (44 atoms, 24 k-points) on 16 vCPUs (AMD EPYC), summing to 8.0 min.", "r²SCAN+U single point, 3 runs (22 atoms, 48 k-points, spin-polarised): 33 to 41 s each on 4 vCPUs (AMD EPYC), summing to 1.8 min.", "UppASD, classical Heisenberg Monte Carlo temperature scan with the model's ground state (6 spins and 28 couplings per cell, supercells of some thousands of spins): 28 s on 16 vCPUs (AMD EPYC).", "Together these used 2.4 vCPU-hours."]}}